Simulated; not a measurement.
{"formula": "Li3Tl3CrBr8", "space_group": "C2/m", "property": "magnetic ground state among collinear orders", "method": {"name": "r²SCAN+U+rVV10 (U = 1 eV on Cr)", "program": "dft", "known_error": "On oxides and halides with a U in our tests, it told rightly whether a magnet has a net moment or is an antiferromagnet in 158 of 184, missed measured ordered moments by 0.3 μB on average, and gave an order to 10 of 11 that really have none. Its competing phases and elements may have used any of our builds. Put on one zero, their energies agreed within 0.13 meV per atom in nine of ten, but about one magnetic run in fifty ended in another state."}, "notes": ["The moments are spins alone, and a site's is that within a sphere whose radius is about 0.4 of its atom's shortest bond.", "The values with spin–orbit coupling rest on a further run, with no atom moved and the spins started along c. All the others leave it out.", "In our tests on five chlorides and bromides, the gap in r²SCAN with a U was up to 1.5 eV too narrow.", "With a U, an order of the d orbitals can distort a crystal far more than it really does."], "caution": "Some of these results are doubtful; see the notes after them.", "values": {"magnetic_order": "ferromagnetic", "kind_of_order_is_decided_in_this_method": false, "net_moment_μB_per_formula_unit": 4.0, "magnetisation_T": 0.11, "site_moments_μB": {"Cr": 3.6}, "with_spin_orbit": {"sizes_of_spin_moments_μB": {"Cr": 3.6}, "net_spin_moment_μB_per_formula_unit": 4.0}, "without_it_on_the_same_k_points": {"sizes_of_spin_moments_μB": {"Cr": 3.6}, "net_spin_moment_μB_per_formula_unit": 4.0}, "list_of_orders": [{"order": "parallel spins", "energy_meV_per_magnetic_atom": 0}, {"order": "spins opposed in none of the Cr–Cr pairs at 7.85 Å, none at 8.04 Å and all at 8.88 Å", "energy_meV_per_magnetic_atom": 0.1}, {"order": "spins opposed in all of the Cr–Cr pairs at 7.85 Å, half at 8.04 Å and half at 8.88 Å", "energy_meV_per_magnetic_atom": 0.8}, {"order": "spins opposed in none of the Cr–Cr pairs at 7.85 Å, half at 8.04 Å and half at 8.88 Å", "energy_meV_per_magnetic_atom": 1.0}]}, "structure": {"cell": {"a": 14.031, "b": 7.847, "c": 8.962, "beta": 121.69}, "sites": [["Li", "2a", 0, 0, 0], ["Li", "4e", 0.25, 0.25, 0], ["Tl", "2d", 0, 0.5, 0.5], ["Tl", "4f", 0.25, 0.25, 0.5], ["Cr", "2b", 0, 0.5, 0], ["Br", "4i", 0.2324, 0, 0.1949], ["Br", "4i", 0.2503, 0, 0.7899], ["Br", "8j", 0.0156, 0.2626, 0.8134]], "relaxed_in": "r²SCAN+U+rVV10 (U = 1 eV on Cr)", "starting_structure": "a calculated one from the Alexandria database"}, "ground_state": {"method": "r²SCAN+U+rVV10", "program": "dft", "energy_above_hull_meV_per_atom": 49}, "notes_on_the_results": {"notes": ["By their coarse meshes of k-points, the list's energies can be several meV off.", "The crystal's relaxation began in space group R-3m with 15 atoms in the primitive cell, and didn't keep that symmetry.", "The magnetic order is undecided, since the lowest states are too close to rank with confidence. One of them has opposed spins and no net moment, and the values are for another.", "This is the lowest state found from six collinear starts. The list's distances and energies, per Cr, are from rougher runs with fewer k-points, on the structure relaxed from parallel spins. With the full k-points, and relaxed only where that promised a gain, the best other state lies 0.1 meV per Cr higher. The gap depends on the order: in r²SCAN+U+rVV10 and on the same k-points, another state, with opposed spins and no net moment, has a gap that is 0.09 eV wider. In the rougher runs, an opposed order at +0.8 meV per Cr has a gap in r²SCAN+U+rVV10 that is 0.19 eV wider than parallel spins'. The list leaves out further states, from +1.8 up.", "The electrons with a U may settle in several states, and this is the lowest that a search found in this cell. The orbitals with a U have less symmetry than the starting structure, and the atoms were free to follow. A run that starts from free atoms' orbitals, with high parallel spins, ends instead in a metal. That lies 10 meV per atom above the lowest state that a search of the orbitals finds, with both on a starting guess that a learned potential had relaxed and DFT hadn't."]}}